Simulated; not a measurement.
{"formula": "RuCd2H6", "space_group": "Fm-3m", "property": "electric field gradients and quadrupole couplings", "method": {"name": "r²SCAN", "program": "dft", "known_error": "In our tests on 74 crystals, 83 quadrupole couplings of various elements lay typically 10% from the measured ones, and within 25% four times in five, though small ones can be far off."}, "notes": ["The gradients are for atoms at rest. Vzz is the tensor's principal value of largest size. A coupling is the size of eQVzz/h, for the isotope's tabulated quadrupole moment Q (Stone, IAEA, INDC(NDS)-0833, 2021).", "Our tests had no ²H.", "The remaining notes are on the crystal's structure and ground state.", "The gap in r²SCAN is typically 20 to 30% too narrow, by our tests."], "caution": "The crystal's structure or ground state is in some doubt; see the notes after the results.", "values": {"sites": {"Ru": {"Vzz_1e21_V_per_m2": 0.0}, "Cd": {"Vzz_1e21_V_per_m2": 0.0}, "H": {"Vzz_1e21_V_per_m2": 1.01, "asymmetry": 0.0, "Vzz_axis": "along ⟨100⟩ (towards a neighbouring Ru)", "isotope": "2H", "quadrupole_coupling_size_MHz": 0.07, "highest_NQR_line_MHz": 0.052}}}, "structure": {"cell": {"a": 6.875}, "sites": [["Ru", "4a", 0, 0, 0], ["Cd", "8c", 0.25, 0.25, 0.25], ["H", "24e", 0.2437, 0, 0]], "relaxed_in": "r²SCAN", "starting_structure": "a calculated one from the Alexandria database"}, "ground_state": {"method": "r²SCAN", "program": "dft", "energy_above_hull_meV_per_atom": 8, "magnetic_order": "none"}, "notes_on_the_results": {"notes": ["Among the atoms of H, Vzz lies along 3 different directions.", "The remaining notes are on the crystal's structure and ground state.", "The crystal lies 8 meV per atom above another structure of this formula, one from our own calculations in space group R-3."]}, "run_times": {"this_property": ["r²SCAN single point with electric field gradients (9 atoms, 8×8×8 k-mesh): 7 s on 4 vCPUs (Intel Xeon)."]}}